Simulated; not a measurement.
{"formula": "WMoSe4", "space_group": "P-6m2", "property": "phonon spectrum", "method": {"name": "harmonic phonons by finite displacements in r²SCAN+rVV10", "program": "The DFT code for the forces and phonopy 4.13 for the interpolation, with our own scripts for the force constants and sums", "known_error": "In our tests of r²SCAN on insulators without moments, the highest optical frequency at Γ, without any longitudinal shift, was typically 1.3% from the measured one (91 crystals) and the entropy at 298 K 1.2% (62), with nine in ten within about 6 and 4%, but one soft polar mode was 30% too low."}, "notes": ["The force constants are from frozen waves at 8 distinct wavevectors, on a superlattice that is at least 11 Å across.", "The LO–TO splitting is from Born charges and ε∞ found by perturbation theory with r²SCAN.", "The optical frequencies at Γ are without the shift of the longitudinal modes.", "The sums over the modes are given whether or not the crystal survives to each temperature, and leave out anharmonicity and thermal expansion.", "An instability between the calculated wavevectors could be missed, as could a weak one to a uniform strain.", "The Debye temperature is that of a Debye spectrum with the same mean frequency, and can lie far from the usual one, which rests on the sound waves.", "The dispersion's lines are in the reciprocal axes of the conventional cell, and run from Γ up to the wave that doubles the primitive cell. A point with * is interpolated, which is least sure for the lowest branches, and can make a real mode imaginary. At ζ = 0 the longitudinal modes have their shift for that direction.", "The values leave out spin–orbit coupling."], "caution": "Some of these results are doubtful; see the notes after them.", "values": {"has_imaginary_modes": false, "highest_frequency_cm-1": 355, "optical_frequencies_at_gamma_cm-1": [23, 23, 40, 169, 169, 175, 175, 245, 248, 248, 253, 287, 287, 308, 354], "highest_longitudinal_frequency_at_gamma_cm-1": 355, "frequencies_at_zone_boundary_cm-1": {"A": [15, 15, 18, 18, 26, 31, 169, 169, 175, 175, 246, 248, 248, 253, 287, 287, 309, 355], "M": [99, 111, 124, 130, 139, 163, 185, 194, 205, 215, 223, 232, 241, 259, 266, 282, 295, 297], "L": [100, 111, 125, 130, 138, 163, 185, 194, 206, 214, 223, 232, 241, 259, 266, 282, 295, 297]}, "dispersion_cm-1": {"(ζ, 0, 0)": {"ζ = 0": [0, 0, 0, 23, 23, 40, 169, 169, 175, 175, 245, 248, 248, 253, 287, 289, 308, 354], "ζ = 1/8*": [29, 43, 46, 53, 65, 74, 171, 178, 181, 188, 236, 239, 247, 261, 288, 292, 300, 346], "ζ = 1/4*": [68, 75, 79, 87, 111, 130, 177, 185, 201, 209, 224, 225, 245, 266, 280, 288, 295, 327], "ζ = 3/8*": [95, 105, 106, 117, 129, 159, 183, 191, 208, 219, 219, 227, 242, 263, 267, 284, 295, 306], "ζ = 1/2": [99, 111, 124, 130, 139, 163, 185, 194, 205, 215, 223, 232, 241, 259, 266, 282, 295, 297]}, "(ζ, ζ, 0)": {"ζ = 0": [0, 0, 0, 23, 23, 40, 169, 169, 175, 175, 245, 248, 248, 253, 287, 289, 308, 354], "ζ = 1/6": [79, 87, 93, 103, 115, 136, 183, 191, 203, 213, 220, 222, 246, 265, 273, 288, 294, 319], "ζ = 1/4*": [110, 115, 128, 128, 132, 149, 197, 205, 206, 213, 216, 221, 249, 255, 261, 282, 296, 298], "ζ = 1/3": [101, 128, 129, 143, 144, 165, 197, 206, 207, 208, 216, 219, 249, 253, 258, 277, 288, 301], "ζ = 1/2": [99, 111, 124, 130, 139, 163, 185, 194, 205, 215, 223, 232, 241, 259, 266, 282, 295, 297]}, "(0, 0, ζ)": {"ζ = 0": [0, 0, 0, 23, 23, 40, 169, 169, 175, 175, 245, 248, 248, 253, 287, 287, 309, 355], "ζ = 1/8*": [4, 4, 8, 23, 23, 40, 169, 169, 175, 175, 245, 248, 248, 253, 287, 287, 309, 355], "ζ = 1/4*": [9, 9, 15, 22, 22, 37, 169, 169, 175, 175, 245, 248, 248, 253, 287, 287, 309, 355], "ζ = 3/8*": [13, 13, 20, 20, 22, 34, 169, 169, 175, 175, 246, 248, 248, 253, 287, 287, 309, 355], "ζ = 1/2": [15, 15, 18, 18, 26, 31, 169, 169, 175, 175, 246, 248, 248, 253, 287, 287, 309, 355]}}, "density_of_states": {"bin_width_cm-1": 20, "percent_of_modes": [0, 1, 2, 3, 5, 9, 9, 4, 3, 9, 14, 7, 9, 7, 13, 2, 1, 1]}, "mean_frequency_cm-1": 197, "mean_frequency_by_element_cm-1": {"W": 168, "Mo": 234, "Se": 196}, "debye_temperature_of_the_mean_frequency_K": 379, "widest_gap_cm-1": 0, "zero_point_energy_meV_per_atom": 36.7, "vibrational_free_energy_meV_per_atom": {"50 K": 36, "100 K": 34, "200 K": 18, "298 K": -8, "600 K": -129, "1000 K": -349}, "vibrational_entropy_J_per_K_mol_atoms": {"50 K": 2.4, "100 K": 8.6, "200 K": 20.8, "298 K": 29.6, "600 K": 46.2, "1000 K": 58.8}, "isochoric_heat_capacity_J_per_K_mol_atoms": {"50 K": 5.1, "100 K": 13.5, "200 K": 20.8, "298 K": 22.9, "600 K": 24.4, "1000 K": 24.8}, "isochoric_specific_heat_at_298_K_J_per_g_K": 0.231, "mean_on_site_force_constant_N_per_m": {"W": 374, "Mo": 356, "Se": 197}, "rms_displacement_along_one_axis_at_298_K_Å": {"W": 0.066, "Mo": 0.067, "Se": 0.075}, "rms_displacement_along_one_axis_at_0_K_Å": {"W": 0.027, "Mo": 0.032, "Se": 0.036}, "rms_displacement_by_axis_at_298_K_Å": {"W": {"c": 0.075, "perpendicular to c": 0.06}, "Mo": {"c": 0.077, "perpendicular to c": 0.062}, "Se": {"c": 0.08, "perpendicular to c": 0.072}}}, "structure": {"cell": {"a": 3.302, "c": 13.122}, "sites": [["W", "1a", 0, 0, 0], ["Mo", "1d", "1/3", "2/3", 0.5], ["Se", "2g", 0, 0, 0.3736], ["Se", "2h", "1/3", "2/3", 0.1269]], "relaxed_in": "r²SCAN+rVV10", "starting_structure": "a calculated one from the Alexandria database"}, "ground_state": {"method": "r²SCAN+rVV10", "program": "dft", "energy_above_hull_meV_per_atom": 1, "magnetic_order": "none"}, "notes_on_the_results": {"notes": ["The zone's boundary is listed only where a wave doubles the cell. The softest mode there has 54% of its kinetic energy on W and 46% on Se, and moves the atoms mostly perpendicular to c.", "The spectrum has no gap wider than 6 cm⁻¹.", "The displacements are rough, since they rest on long waves that slide layers, chains or molecules past one another.", "The remaining notes are on the crystal's structure and ground state.", "At its size, the gap in r²SCAN+rVV10 is typically 20 to 40% too narrow, by our tests, and can be under half the real one."]}, "run_times": {"this_property": ["r²SCAN+rVV10 single point (6 atoms, 432 k-points): 10 s on 4 vCPUs (AMD EPYC).", "r²SCAN+rVV10 single point, 39 runs: from 13 s (6 atoms, 432 k-points) to 88 s (36 atoms, 72 k-points) on 16 vCPUs, summing to 27 min.", "r²SCAN DFPT permittivity and Born charges with their ground state (6 atoms, 300 k-points, further k-points of its own for the field's response): 19 s on 16 vCPUs (AMD EPYC).", "phonopy, phonon spectrum and thermal properties from given force constants (6 atoms): 2 s on 4 vCPUs (AMD EPYC).", "phonopy, phonon density of states from given force constants (6 atoms): 2 s on 4 vCPUs (AMD EPYC).", "phonopy, phonon dispersion from given force constants (6 atoms): 1 s on 4 vCPUs (AMD EPYC).", "Together these used 7.3 vCPU-hours."]}}